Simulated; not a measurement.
{"formula": "LaYZn2As2O2", "space_group": "P4mm", "property": "point defect", "of": {"defect": "Mg on La's site"}, "method": {"name": "r²SCAN supercell at one k-point, searched from several starting structures in PBEsol, corrected for its size, and set against HSE06's band edges", "program": "VASP 6.6.1, with our DFT code for the band edges and the permittivity, and pydefect 0.10.1 for the correction", "known_error": "Twenty-four acceptors' levels were 0.26 eV from measured ones on average, and mostly too deep; formation energies were 0.5 eV off for Schottky and Frenkel pairs, nearly all in halides, and a like calculation of neutral oxygen vacancies was 0.8 eV off."}, "notes": ["Charges from +1 to −1 were calculated, in a supercell of 64 atoms whose images lie 11.4 Å apart. There, at one mean-value k-point, away from Γ, VASP relaxed seven defect structures with PBEsol, and then, with r²SCAN, the best at each charge that the defect held. A relaxation stops, often at its first step in the second functional, once it is predicted to gain under 4 meV more in the first or 8 meV in the second, and that gain is counted. One that runs out of steps may have up to 50 meV left. The size correction (after Kumagai and Oba) uses a static permittivity of 19 to 28 by axis.", "Only the nearest neighbours are listed, so longer bonds may be left out.", "The remaining notes are on the crystal's structure and ground state.", "The gap in r²SCAN is typically 20 to 30% too narrow, by our tests."], "structure": {"cell": {"a": 4.014, "c": 9.005}, "sites": [["La", "1a", 0, 0, 0], ["Y", "1b", 0.5, 0.5, 0.2555], ["Zn", "2c", 0.5, 0, 0.6294], ["As", "1a", 0, 0, 0.456], ["As", "1b", 0.5, 0.5, 0.8042], ["O", "2c", 0.5, 0, 0.1415]], "relaxed_in": "r²SCAN", "starting_structure": "a calculated one from the Open Quantum Materials Database"}, "values": {"host_band_gap_eV": 1.57, "stable_charges": [0, -1], "transition_levels": [{"charges": "0/-1", "above_valence_band_eV": 0.01, "below_conduction_band_eV": 1.56, "kind": "shallow acceptor"}], "formation_energy_with_fermi_level_at_valence_band_top_eV": {"0": 1.32, "-1": 1.33}, "formation_energy_with_fermi_level_in_mid_gap_eV": 0.54, "growth_for_these_energies": {"favours_the_defect": "most", "chemical_potentials_from_elements_at_0_K_eV": {"Mg": -1.75, "La": -3.71}, "in_equilibrium_with": ["the phases into which the crystal would decompose, in its place", "solid LaZnAsO from the Materials Project", "solid Zn₃As₂ from the Materials Project", "solid ZnAs₂ from the Materials Project", "solid MgO from the Materials Project"]}}, "ground_state": {"method": "r²SCAN", "program": "our DFT code", "energy_above_hull_meV_per_atom": 10, "magnetic_order": "none"}, "notes_on_the_results": {"notes": ["Aligned by the mean electrostatic potential, HSE06's valence-band top lies 0.22 eV below r²SCAN's, and its conduction-band bottom 0.21 eV above r²SCAN's, whose gap is 1.14 eV with the supercell's settings. Unless it is said below, a deep level stays put while those edges move, so its depth changes by that edge's shift.", "The level (0/−1) is shallow: no deeper state of its hole was found by a search that began in PBEsol, and a hydrogen-like model with a calculated band mass of 0.63 free-electron masses binds it by roughly 0.014 eV.", "At a charge of −1, it has 4 O at 2.02 Å, where La had 4 O at 2.38 Å and 4 As at 3.34 Å (of which 4 As are now 3.91 Å away), and lies 0.9 Å off the site.", "These energies put the crystal 10 meV per atom above its competing phases of other formulas, which is within the functional's error, so it is taken as level with them, which narrows the chemical potentials' range or fixes them.", "O₂ is taken as no richer than at 1000 K and 1 bar, and all else is at 0 K. With the Fermi level less than 0.24 eV below the conduction-band bottom its energy is below zero, so it would form until it had pushed the Fermi level back."]}, "run_times": {"this_property": ["Our DFT code, r²SCAN single point (8 atoms, 64 k-points): 22 s on 4 vCPUs (Intel Xeon).", "Our DFT code, HSE06 single point with band energies (8 atoms, 147 k-points, bands at 1 k-point): 1.8 min on 16 vCPUs (Intel Xeon).", "Our DFT code, r²SCAN single point with band energies (8 atoms, 128 k-points, bands at 4 k-points): 14 s on 4 vCPUs (Intel Xeon).", "Our DFT code, r²SCAN DFPT Γ-point phonons, permittivity and Born charges with their ground state (8 atoms, 144 k-points, 486-point k-mesh for the density and further k-points of its own for the field's response): 90 s on 16 vCPUs (Intel Xeon).", "pydefect, finite-size charge corrections, 6 runs: 1 to 3 s each on 4 vCPUs, summing to 14 s.", "Its runs, timed or not, include those on the perfect crystal, and any on an element, but not those behind its hull of competing phases."]}}